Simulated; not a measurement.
{"formula": "AgGaI4", "space_group": "I-4", "property": "orbital make-up of the electronic states", "method": {"name": "r²SCAN+rVV10, with Löwdin's projections of the states", "program": "our DFT code", "known_error": "In our tests on 61 crystals, our DFT code and VASP agreed within 0.05 eV on a centre and 1 point on a share nine times in ten, but another choice of orbitals often changes a share by 10 to 60% of itself, and typically moves a centre by 0.1 eV, or by 0.3 for an early metal's d and 0.7 for a metal's p."}, "notes": ["Our DFT code projects the states on free atoms' orbitals, made orthogonal by Löwdin's method, and our own script averages over energy, so counts and shares are approximate.", "A shell's centre is the mean energy of the middle 80% of its filled states, over all its element's atoms, and its marks are the means around their 10% and 90% points. Its count includes its share of the bonds, so a formally empty shell has one too.", "Energies are from the valence-band top, and states are counted down to −12 eV, or −17 for Ga 4s, Ga 4p and I 5p. A shell may have gaps between its marks, so its centre is a mean and needn't be a level. Weight in a distant band can pull a mark far out, and the centre too.", "The shares of the highest filled and the lowest empty state are means over any states that are degenerate with them. Those within 0.3 eV can differ, since a flatter band nearby can outweigh that state.", "The rest of the states lies in shells that aren't named, such as most elements' outer s, or in no orbital, as between the atoms. Most metals' empty p shells aren't projected on, so their neighbours' counts and shares take in part of that weight.", "These states are calculated without spin–orbit coupling, which would split I 5p.", "The remaining notes are on the crystal's structure and ground state.", "r²SCAN+rVV10 puts Cu's and Ag's filled d levels too high, so such a compound's gap is typically 1 to 2 eV too narrow, and can close.", "With spin–orbit coupling a gap in r²SCAN+rVV10 is usually too narrow, so it needn't be nearer the real one than the gap without."], "structure": {"cell": {"a": 6.291, "c": 11.616}, "sites": [["Ag", "2a", 0, 0, 0], ["Ga", "2c", 0, 0.5, 0.25], ["I", "8g", 0.2198, 0.2409, 0.3727]], "relaxed_in": "r²SCAN+rVV10", "starting_structure": "a calculated one, made by putting other elements into a structure from the Materials Project or the Crystallography Open Database and relaxing it with the learned potential PET-OMat"}, "values": {"filled_shells": {"Ag 4d": {"electrons_per_atom": 9.9, "centre_eV": -2.6, "lower_mark_eV": -3.4, "upper_mark_eV": -0.8}, "Ga 4s": {"electrons_per_atom": 1.1, "centre_eV": -7.04, "lower_mark_eV": -12.7, "upper_mark_eV": -5.3}, "Ga 4p": {"electrons_per_atom": 1.8, "centre_eV": null, "lower_mark_eV": null, "upper_mark_eV": -1.8}, "I 5p": {"electrons_per_atom": 5.2, "centre_eV": -1.76, "lower_mark_eV": -3.8, "upper_mark_eV": -0.3}}, "shares_within_0.3_eV_of_the_valence_band_top_percent": {"I 5p": 82, "Ag 4d": 16, "the rest": 1}, "shares_within_0.3_eV_of_the_conduction_band_bottom_percent": {"I 5p": 49, "Ga 4s": 39, "Ag 4d": 1, "Ga 4p": 1, "the rest": 10}, "shares_of_the_highest_filled_state_percent": {"I 5p": 86, "Ag 4d": 13, "the rest": 1}, "shares_of_the_lowest_empty_state_percent": {"I 5p": 49, "Ga 4s": 40, "Ag 4d": 1, "the rest": 10}}, "ground_state": {"method": "r²SCAN+rVV10", "program": "our DFT code", "energy_above_hull_meV_per_atom": 0, "magnetic_order": "none"}, "notes_on_the_results": {"notes": ["Part of Ga 4p lies far down, among the s bands, which pull its lower mark down to −12.0 eV, and can pull its centre too, which comes out at −5.28 eV, so neither is given as a value."]}, "run_times": {"this_property": ["Our DFT code, r²SCAN+rVV10 single point with density of states (6 atoms, 5×5×5 k-mesh, 10×10×10 k-mesh for the density of states): 22 s on 16 vCPUs (AMD EPYC)."]}}